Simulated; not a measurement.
{"material": "HfO2 with Eu on 12.5% of the cation sites and compensating vacancies on 3.12% of the O sites, stress-free", "wanted": "its permittivity, stiffness and piezoelectric constants", "series": ["HfO2 with 4 X on cation sites and 2 anion vacancies, in a cell of 32 formula units, stress-free: the element X changes", "Fluorite oxides with 4 Eu on cation sites and 2 anion vacancies, in a cell of 32 formula units, stress-free: the host changes", "HfO2 with 2n Eu on cation sites and n anion vacancies, in a cell of 32 formula units, stress-free: the number n changes"], "method": "Plane-wave PAW DFT in our DFT code, at 0 K, in a neutral periodic cell of 32 formula units, Hf28Eu4O62, with a smooth cutoff centred at 570 eV (510 in HSE06). Structures were searched with the learned potential PET-MAD, and relaxed on the forces of r²SCAN+rVV10. The cations are in one fixed quasi-random arrangement. Vacancies and guest anions are on the lowest sites that a search of each stress-free phase found. The search for the tetragonal phase leans against forms in which Hf and Zr lose their eighth bond, so such a form can lie lower. The cell's edges are relaxed and its angles held, but for the monoclinic one. The 4f shell of Eu is held in the core. Values in r²SCAN, PBEsol, LDA and HSE06 are each relaxed again in that functional, on its own lattice. Gaps are between the last filled and the first empty level on four k-points that include Γ, after a search for lower electronic states. Optical permittivities and Born charges are by perturbation theory, on k-points that our DFT code refines. The ions' harmonic response, the stiffness and the Berry phases are by finite differences on the k-point (¼, ¼, ¼), and in HSE06 on those four points.", "definitions": "Permittivities are relative and at fixed strain, stiffnesses are at fixed field, and piezoelectric constants are the proper ones. All are those of one domain, with no part from moving walls, hopping defects or a change of phase. Axes 1, 2 and 3 are x, y and z, which lie along or near each cell's a, b and c. In the polar phase a is the long axis, and c points along the polarisation as counted from the fluorite structure. The tetragonal phase has a cell like the fluorite's, and its fourfold axis is that of its largest shift, which is usually a. d33f is along c, with the plane across it clamped. A mean is a third of the trace. The effective polar frequency is that at which one vibration with all the Born charges' strength would give the ions' part of the permittivity. The shifts are means along axis 3, for a field or a strain along it, and linearity is tested only there. Coordinations are Hoppe's effective ones.", "known_errors": ["Mean errors of r²SCAN+rVV10 against measurements at room temperature, with marks that were set beforehand: monoclinic and polar fluorites' static permittivity, 17% on 4 values (mark 25%); bulk yttria-stabilised zirconia's static permittivity, 21% on 4 values (mark 20%) and 44% on 1 change with doping, which misses; doped tetragonal and cubic films' static permittivity, 41% on 6 values (mark 25%), which misses; yttria-stabilised zirconia's optical permittivity, 9% on 1 value (mark 10%).", "For HfO2 and its alloys alone, the sizes were off by these amounts: static permittivity −31 to +145% (8 values).", "For ZrO2 and its alloys alone, the sizes were off by these amounts: static permittivity −11 to +27% (6 values); optical permittivity +9% (1 value).", "Laboratories differ by up to about half on these permittivities. Stiffnesses, piezoelectric constants, strained films and uncompensated vacancies weren't checked against measurements.", "Against denser k-meshes, in one or two doped cells, the semilocal permittivities, stiffnesses and e33 moved by 0.2% at most, and the shears' e by under 2%, but the one k-point splits tetragonal HfO2's two equal principal values by up to 6%.", "In 16 polar cells VASP, along our DFT code's patterns of shifts, differed on average by 2.9% in the ions' part of ε33, 3.7% in e33 and 0.6% in C33.", "In 3 doped hafnias, the standard deviation between two or three quasi-random arrangements was 0 to 2% in the monoclinic phase's mean static permittivity, 1 to 5% in the polar one's, 18 to 39% in the tetragonal one's and 7 to 43% in e33.", "In 5 doped zirconias, the standard deviation between two or three quasi-random arrangements was 0 to 1% in the monoclinic phase's mean static permittivity, 1 to 10% in the polar one's, 2 to 7% in the tetragonal one's and 3 to 32% in e33."], "doubts": ["Some of these results are doubtful; see the notes after them."], "phases": {"polar orthorhombic (Pca2₁)": {"mean_static_permittivity": {"r²SCAN+rVV10": 22.2, "r²SCAN": 22.6, "PBEsol": 23.8, "LDA": 22.7, "HSE06": 22.0}, "static_permittivity_11_22_33": {"r²SCAN+rVV10": [19.5, 22.5, 24.6], "r²SCAN": [19.8, 23.3, 24.6], "PBEsol": [20.7, 24.3, 26.2], "LDA": [20.0, 23.3, 24.8], "HSE06": [19.1, 22.4, 24.4]}, "mean_optical_permittivity": {"r²SCAN+rVV10": 4.62, "r²SCAN": 4.6, "PBEsol": 5.01, "LDA": 5.03, "HSE06": 4.31}, "e33_C_per_m2": {"r²SCAN+rVV10": -0.86, "r²SCAN": -0.83, "PBEsol": -0.75, "LDA": -0.92, "HSE06": -0.78}, "e31_C_per_m2": {"r²SCAN+rVV10": -0.29, "r²SCAN": -0.79, "PBEsol": -0.15, "LDA": 0.03, "HSE06": -0.76}, "e32_C_per_m2": {"r²SCAN+rVV10": -1.11, "r²SCAN": -1.12, "PBEsol": -1.03, "LDA": -1.01, "HSE06": -1.05}, "e15_C_per_m2": {"r²SCAN+rVV10": 0.22, "r²SCAN": 0.05, "PBEsol": 0.24, "LDA": 0.31, "HSE06": 0.03}, "e24_C_per_m2": {"r²SCAN+rVV10": 0.65, "r²SCAN": 0.62, "PBEsol": 0.69, "LDA": 0.78, "HSE06": 0.56}, "d33_pm_per_V": {"r²SCAN+rVV10": -1.5, "r²SCAN": -1.0, "PBEsol": -1.3, "LDA": -2.0, "HSE06": -1.0}, "d31_pm_per_V": {"r²SCAN+rVV10": 1.9, "r²SCAN": -0.7, "PBEsol": 2.6, "LDA": 2.6, "HSE06": -0.8}, "d32_pm_per_V": {"r²SCAN+rVV10": -3.1, "r²SCAN": -2.4, "PBEsol": -3.3, "LDA": -2.9, "HSE06": -2.1}, "d15_pm_per_V": {"r²SCAN+rVV10": 4.4, "r²SCAN": 1.0, "PBEsol": 5.4, "LDA": 5.3, "HSE06": 0.8}, "d24_pm_per_V": {"r²SCAN+rVV10": 8.3, "r²SCAN": 7.9, "PBEsol": 9.4, "LDA": 10.4, "HSE06": 7.1}, "d33f_pm_per_V": {"r²SCAN+rVV10": -2.01, "r²SCAN": -2.05, "PBEsol": -1.72, "LDA": -2.22, "HSE06": -1.87}, "C11_C22_C33_GPa": {"r²SCAN+rVV10": [335, 378, 380], "r²SCAN": [325, 373, 378], "PBEsol": [318, 362, 365], "LDA": [352, 386, 387], "HSE06": [314, 379, 382]}, "C23_C13_C12_GPa": {"r²SCAN+rVV10": [133, 115, 148], "r²SCAN": [130, 108, 138], "PBEsol": [129, 111, 141], "LDA": [140, 131, 158], "HSE06": [129, 100, 132]}, "C44_C55_C66_GPa": {"r²SCAN+rVV10": [80, 59, 105], "r²SCAN": [79, 60, 102], "PBEsol": [74, 53, 99], "LDA": [76, 65, 104], "HSE06": [80, 58, 101]}, "Hill_bulk_and_shear_moduli_GPa": {"r²SCAN+rVV10": [207, 91], "r²SCAN": [201, 91], "PBEsol": [198, 85], "LDA": [219, 92], "HSE06": [197, 91]}, "gap_eV": {"r²SCAN+rVV10": 4.22, "r²SCAN": 4.28, "PBEsol": 3.8, "LDA": 3.79, "HSE06": 5.39}, "lattice_constants_A": {"r²SCAN+rVV10": [5.26, 5.068, 5.123], "r²SCAN": [5.279, 5.08, 5.137], "PBEsol": [5.255, 5.067, 5.119], "LDA": [5.201, 5.027, 5.075], "HSE06": [5.277, 5.084, 5.139]}, "what_explains_them_in_r²SCAN+rVV10": {"volume_per_cation_site_A3": 34.14, "density_g_per_cm3": 10.028, "by_element": {"Eu": {"coordination": 6.8, "bond_A": 2.328, "bader_charge_e": 2.21, "mean_born_charge_e": 4.03, "shift_against_O_pm_per_MV_per_cm": 1.05, "shift_against_O_pm_per_percent_of_strain": -1.41}, "Hf": {"coordination": 6.5, "bond_A": 2.125, "bader_charge_e": 2.72, "mean_born_charge_e": 5.14, "shift_against_O_pm_per_MV_per_cm": 0.87, "shift_against_O_pm_per_percent_of_strain": -0.65}, "O": {"coordination": 3.3, "bond_A": 2.139, "bader_charge_e": -1.37, "mean_born_charge_e": -2.58}}, "largest_shear_stress_that_the_held_shape_leaves_GPa": 0.8, "anions'_mean_polar_shift_A": 0.245, "vacancies'_and_guest_anions'_sites": [{"what": "anion vacancy", "bonded_sites": ["Eu", "Hf", "Hf"], "nearest_dopant_A": 2.0, "nearest_vacancy_A": 5.8}, {"what": "anion vacancy", "bonded_sites": ["Hf", "Hf", "Hf"], "nearest_dopant_A": 3.5, "nearest_vacancy_A": 5.8}], "effective_polar_frequency_per_cm": 288, "ions'_part_of_the_permittivity_33": {"linear": 20.0, "between fields of ±1 MV/cm": 20.0}, "with_the_ions_clamped": {"e33_C_per_m2": 0.5, "C33_GPa": 428}, "ions'_part_of_e33_C_per_m2": {"linear": -1.36, "between strains of ±0.5%": -1.36}}}, "tetragonal (P4₂/nmc)": {"mean_static_permittivity": {"r²SCAN+rVV10": 29.6, "r²SCAN": 30.6, "PBEsol": 31.4, "LDA": 34.3, "HSE06": 29.4}, "static_permittivity's_principal_values": {"r²SCAN+rVV10": [26.5, 28.1, 34.3], "r²SCAN": [27.8, 28.8, 35.3], "PBEsol": [28.3, 30.1, 36.0], "LDA": [28.7, 34.8, 39.4], "HSE06": [26.4, 27.4, 34.6]}, "mean_optical_permittivity": {"r²SCAN+rVV10": 4.66, "r²SCAN": 4.63, "PBEsol": 5.05, "LDA": 5.09, "HSE06": 4.35}, "Hill_bulk_and_shear_moduli_GPa": {"r²SCAN+rVV10": [214, 75]}, "gap_eV": {"r²SCAN+rVV10": 4.74, "r²SCAN": 4.74, "PBEsol": 4.21, "LDA": 4.21, "HSE06": 5.92}, "lattice_constants_A": {"r²SCAN+rVV10": [5.123, 5.123, 5.143], "r²SCAN": [5.137, 5.138, 5.158], "PBEsol": [5.118, 5.118, 5.137], "LDA": [5.075, 5.073, 5.08], "HSE06": [5.136, 5.136, 5.155]}, "share_of_Hf_and_Zr_with_eight_bonds_of_those_that_vacancies_allow": {"r²SCAN+rVV10": 0.43, "r²SCAN": 0.33, "PBEsol": 0.43, "LDA": 0.52, "HSE06": 0.33}, "what_explains_them_in_r²SCAN+rVV10": {"volume_per_cation_site_A3": 33.75, "density_g_per_cm3": 10.145, "by_element": {"Eu": {"coordination": 7.8, "bond_A": 2.375, "bader_charge_e": 2.23, "mean_born_charge_e": 4.04, "shift_against_O_pm_per_MV_per_cm": 0.97}, "Hf": {"coordination": 6.6, "bond_A": 2.132, "bader_charge_e": 2.73, "mean_born_charge_e": 5.2, "shift_against_O_pm_per_MV_per_cm": 1.04}, "O": {"coordination": 3.4, "bond_A": 2.153, "bader_charge_e": -1.38, "mean_born_charge_e": -2.61}}, "largest_shear_stress_that_the_held_shape_leaves_GPa": 1.2, "anions'_mean_tetragonal_shift_along_a_b_c_A": [0.09, 0.11, 0.16], "vacancies'_and_guest_anions'_sites": [{"what": "anion vacancy", "bonded_sites": ["Hf", "Hf", "Hf", "Hf"], "nearest_dopant_A": 4.2, "nearest_vacancy_A": 6.3}, {"what": "anion vacancy", "bonded_sites": ["Hf", "Hf", "Hf", "Hf"], "nearest_dopant_A": 4.2, "nearest_vacancy_A": 6.3}], "effective_polar_frequency_per_cm": 243, "ions'_part_of_the_permittivity_33": {"linear": 25.1, "between fields of ±1 MV/cm": 25.4}}}, "monoclinic (P2₁/c)": {"mean_static_permittivity": {"r²SCAN+rVV10": 17.4, "r²SCAN": 17.9, "PBEsol": 18.4, "LDA": 17.5, "HSE06": 17.2}, "static_permittivity's_principal_values": {"r²SCAN+rVV10": [14.9, 17.9, 19.3], "r²SCAN": [15.4, 18.4, 19.9], "PBEsol": [15.8, 18.8, 20.5], "LDA": [15.0, 18.0, 19.5], "HSE06": [15.1, 17.6, 19.1]}, "mean_optical_permittivity": {"r²SCAN+rVV10": 4.49, "r²SCAN": 4.46, "PBEsol": 4.85, "LDA": 4.88, "HSE06": 4.18}, "Hill_bulk_and_shear_moduli_GPa": {"r²SCAN+rVV10": [188, 91]}, "gap_eV": {"r²SCAN+rVV10": 4.22, "r²SCAN": 4.26, "PBEsol": 3.73, "LDA": 3.7, "HSE06": 5.35}, "lattice_constants_A": {"r²SCAN+rVV10": [5.305, 5.151, 5.213], "r²SCAN": [5.332, 5.171, 5.219], "PBEsol": [5.31, 5.155, 5.209], "LDA": [5.255, 5.108, 5.17], "HSE06": [5.339, 5.183, 5.214]}, "what_explains_them_in_r²SCAN+rVV10": {"angles_deg": [90.0, 90.0, 98.8], "volume_per_cation_site_A3": 35.19, "density_g_per_cm3": 9.728, "by_element": {"Eu": {"coordination": 6.6, "bond_A": 2.318, "bader_charge_e": 2.2, "mean_born_charge_e": 4.0, "shift_against_O_pm_per_MV_per_cm": 0.55}, "Hf": {"coordination": 6.5, "bond_A": 2.121, "bader_charge_e": 2.71, "mean_born_charge_e": 5.08, "shift_against_O_pm_per_MV_per_cm": 0.53}, "O": {"coordination": 3.3, "bond_A": 2.135, "bader_charge_e": -1.37, "mean_born_charge_e": -2.55}}, "largest_shear_stress_that_the_held_shape_leaves_GPa": 0.5, "vacancies'_and_guest_anions'_sites": [{"what": "anion vacancy", "bonded_sites": ["Eu", "Hf", "Hf"], "nearest_dopant_A": 2.1, "nearest_vacancy_A": 5.5}, {"what": "anion vacancy", "bonded_sites": ["Hf", "Hf", "Hf"], "nearest_dopant_A": 3.6, "nearest_vacancy_A": 5.5}], "effective_polar_frequency_per_cm": 331, "ions'_part_of_the_permittivity_33": {"linear": 13.4, "between fields of ±1 MV/cm": 13.4}}}}, "changes": {"from": "HfO2, stress-free", "the polar phase's mean static permittivity": {"r²SCAN+rVV10": 1.3, "r²SCAN": 1.0, "PBEsol": 1.5, "LDA": 1.6, "HSE06": 1.2, "methods_agree_on_the_sign": "yes"}, "the polar phase's e33, in C/m²": {"r²SCAN+rVV10": 0.54, "r²SCAN": 0.44, "PBEsol": 0.59, "LDA": 0.55, "HSE06": 0.52, "methods_agree_on_the_sign": "yes"}, "the polar phase's d33 with its plane clamped, in pm/V": {"r²SCAN+rVV10": 1.41, "r²SCAN": 1.05, "PBEsol": 1.7, "LDA": 1.42, "HSE06": 1.24, "methods_agree_on_the_sign": "yes"}, "the tetragonal phase's mean static permittivity": {"r²SCAN+rVV10": -50.0, "r²SCAN": -91.5, "PBEsol": -54.0, "LDA": -21.9, "HSE06": -51.9, "methods_agree_on_the_sign": "yes"}, "the monoclinic phase's mean static permittivity": {"r²SCAN+rVV10": 0.1, "r²SCAN": 0.3, "PBEsol": 0.2, "LDA": 0.0, "HSE06": 0.2, "methods_agree_on_the_sign": "too close to tell"}}, "r²SCAN+rVV10_structure_of_the_polar_phase": {"cell_A": [[10.519, 0.0, 0.0], [0.0, 10.137, 0.0], [0.0, 0.0, 10.245]], "fractional_positions": {"Eu": "0.9861 0.9981 0.0004; 0.7617 0.4857 0.7329; 0.5006 0.4906 0.4993; 0.5125 0.2527 0.2474", "Hf": "0.9839 0.9903 0.5061; 0.0160 0.7560 0.7531; 0.0187 0.7574 0.2487; 0.9812 0.4927 0.9981; 0.9916 0.4940 0.4934; 0.0178 0.2589 0.7509; 0.0206 0.2621 0.2517; 0.7647 0.9898 0.7488; 0.7641 0.9919 0.2612; 0.7396 0.7712 0.0188; 0.7360 0.7575 0.5000; 0.7691 0.4910 0.2477; 0.7339 0.2608 0.9986; 0.7604 0.2523 0.4840; 0.4798 0.9922 0.9990; 0.4760 0.9747 0.4844; 0.4967 0.7675 0.7473; 0.5121 0.7531 0.2422; 0.4821 0.4944 0.0063; 0.5086 0.2603 0.7680; 0.2604 0.9953 0.7496; 0.2610 0.9904 0.2491; 0.2319 0.7567 0.9983; 0.2280 0.7546 0.5030; 0.2689 0.4913 0.7506; 0.2659 0.4910 0.2522; 0.2314 0.2659 0.0062; 0.2384 0.2598 0.5039", "O": "0.8548 0.8483 0.8749; 0.8802 0.8483 0.6276; 0.8659 0.8588 0.3816; 0.8744 0.8534 0.1389; 0.9273 0.5957 0.8232; 0.8234 0.5854 0.5409; 0.9368 0.5904 0.3101; 0.8135 0.5943 0.0630; 0.8726 0.3445 0.8757; 0.8968 0.3533 0.6153; 0.8794 0.3595 0.3685; 0.8848 0.3616 0.1239; 0.9284 0.0902 0.8054; 0.8168 0.0849 0.5770; 0.9222 0.1034 0.3387; 0.8071 0.1066 0.0993; 0.6129 0.8641 0.8756; 0.6215 0.9090 0.6214; 0.6111 0.8721 0.3756; 0.6307 0.9046 0.1291; 0.6090 0.6498 0.6317; 0.6776 0.6507 0.3285; 0.5726 0.6630 0.0678; 0.6095 0.3959 0.8743; 0.6320 0.3222 0.6174; 0.6450 0.3843 0.3698; 0.6370 0.4006 0.1167; 0.6775 0.1493 0.8231; 0.6607 0.1226 0.3705; 0.5641 0.1615 0.0482; 0.3583 0.8618 0.8738; 0.3761 0.8565 0.6215; 0.3627 0.8445 0.3763; 0.3839 0.8565 0.1231; 0.4396 0.5975 0.8310; 0.3243 0.6033 0.5856; 0.4322 0.5883 0.3068; 0.3174 0.5965 0.0727; 0.3661 0.3601 0.8797; 0.3835 0.3503 0.6364; 0.3605 0.3577 0.3798; 0.3727 0.3640 0.1218; 0.4316 0.0852 0.8191; 0.3399 0.0985 0.5738; 0.4243 0.0702 0.3215; 0.3182 0.0935 0.0739; 0.1192 0.8875 0.8669; 0.1326 0.8955 0.6225; 0.1122 0.8953 0.3751; 0.1392 0.8848 0.1283; 0.1819 0.6543 0.8226; 0.0671 0.6586 0.5758; 0.1797 0.6557 0.3293; 0.0635 0.6625 0.0684; 0.1175 0.3948 0.8762; 0.1396 0.3961 0.6256; 0.1210 0.3923 0.3757; 0.1302 0.4052 0.1270; 0.1804 0.1571 0.8300; 0.0771 0.1541 0.5769; 0.1815 0.1564 0.3268; 0.0753 0.1720 0.0840"}}, "notes_on_the_results": {"doubts": ["In every method the tetragonal cell has distorted with the cell's own period, and only 33 to 52% of the Hf and Zr that could have eight bonds keep them. That can halve its permittivity."]}, "run_times": ["one phase's search with PET-MAD, and its r²SCAN+rVV10 relaxations in our DFT code, 6 runs (94 atoms): 1,094 to 7,684 s each on 8 vCPUs (AMD EPYC, Intel Xeon).", "r²SCAN+rVV10 relaxations and responses to fields and strains, for 3 phases, in our DFT code (94 atoms): 6,343 s on 16 vCPUs (Intel Xeon).", "the phases relaxed again in r²SCAN, in our DFT code, with steps from PET-MAD (94 atoms): 527 s on 8 vCPUs (Intel Xeon).", "r²SCAN relaxations and responses to fields and strains, for 3 phases, in our DFT code (94 atoms): 2,538 s on 16 vCPUs (AMD EPYC).", "the phases relaxed again in PBEsol, in our DFT code, with steps from PET-MAD (94 atoms): 168 s on 8 vCPUs (AMD EPYC).", "PBEsol relaxations and responses to fields and strains, for 3 phases, in our DFT code (94 atoms): 5,190 s on 16 vCPUs (Intel Xeon).", "the phases relaxed again in LDA, in our DFT code, with steps from PET-MAD (94 atoms): 215 s on 8 vCPUs (AMD EPYC).", "LDA relaxations and responses to fields and strains, for 3 phases, in our DFT code (94 atoms): 1,145 s on 16 vCPUs (AMD EPYC).", "HSE06 relaxations and responses to fields and strains, for 3 phases, in our DFT code (94 atoms): 524 s on one H100."]}